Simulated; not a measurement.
{"material": "I-42d CuBS₂(110) on I4/mmm XeF₂(110)", "family": "junctions of semiconductors and insulators", "design": {"substrate": "XeF2", "film": "CuBS2", "fit": 1}, "method": "One abrupt interface between two stoichiometric slabs in vacuum, at 0 K, with the film strained to the substrate. Indices are on the axes of each space group's standard setting. Each crystal was relaxed beforehand in r²SCAN+rVV10 in VASP. The learned potential PET-MAD ranked its faces and endings, and with D3 chose the arrangement, and but for magnetic metals and some other magnets set the film's thinning and inner displacements and each slab's far face, which DFT holds as they are. r²SCAN+rVV10 in our DFT code (PAW, 480 eV, dipole correction) relaxed up to 6 Å on each side of the interface, and the same atoms of each slab alone, for up to three pairs of endings. The values are those of the pair with the highest work of separation less the cost of its two cuts, which is the potential's less what the bare slabs gain in DFT. Band edges are those of the unstrained bulk crystals in HSE06, plus any spin–orbit shift from r²SCAN in VASP, lined up by the atoms' potentials in each slab's middle, and followed to the interface along any field there.", "check_against_measurements": {"summary": "The valence offsets were compared with published measurements on 103 pairs, whatever face was measured, and the conduction offsets on 40, many of them derived from measured gaps. They were 0.91 and 0.93 eV off (root mean square). Half of the valence offsets were within 0.38 eV, but 19 missed by over 1 eV, and the worst by 3.9 eV. Sorted afterwards, those with a face that is said to be made neutral by a partly filled plane, or with a warning of a field, did no better than predicting no change, and those with a gap of over 6 eV were about 1.2 eV off. The work and the dipole are unchecked. About a fifth of the library was added after this comparison: most of its magnets, ordered alloys and semimetals, every crystal of over 24 atoms, and those with Pr, Nd or a noble gas.", "properties": {"valence offset": {"bar": "missed, with a mean error in a change of 0.92 eV, against a bar of 0.35 and 1.76 for predicting no change", "least_change_taken_as_resolved": "0.95 eV"}, "conduction offset": {"bar": "missed, with a mean error in a change of 0.70 eV, against a bar of 0.35 and 1.42 for predicting no change", "least_change_taken_as_resolved": "0.95 eV"}}}, "known_limit": "Our DFT code often warns that a k-mesh, which is shifted off Γ, lacks the crystal's symmetry. For 107 bulk crystals with that warning, the HSE06 gaps were within 0.1 eV of VASP's. Its effect on the slabs is untested.", "warnings": ["Nothing tests how far the two crystals would react in time, or whether this interface could be grown. Other faces, endings or oxygen contents can give very different values."], "caution": "Some of these results are doubtful; see the notes after them.", "substrate": {"formula": "XeF2", "space_group": "I4/mmm", "lattice_lengths_A": [4.113, 4.113, 7.028], "face": "(110)", "cells_in_the_ending": 1, "outer_planes_before_relaxing": "XeF₂, XeF₂ at 2.9 Å", "on_the_relaxed_bare_face": "each element's outermost atom lies at a depth of 0.0 Å for F and 0.0 Å for Xe", "hse06_gap_eV": 3.88, "r2scan_rvv10_gap_without_spin_orbit_coupling_eV": 2.94, "spin_orbit_coupling_included": true, "bare_ionisation_energy_eV": 7.86, "bare_electron_affinity_eV": 3.98}, "film": {"formula": "CuBS2", "space_group": "I-42d", "lattice_lengths_A": [4.974, 4.974, 9.012], "face": "(110)", "cells_in_the_ending": 1, "outer_planes_before_relaxing": "CuBS, S at 0.4 Å, CuBS at 1.9 Å, S at 2.1 Å", "on_the_relaxed_bare_face": "each element's outermost atom lies at a depth of 0.0 Å for S, 0.8 Å for Cu and 1.1 Å for B", "note": "The lattice lengths are the unstrained crystal's, and the bare levels the strained film's.", "hse06_gap_eV": 2.74, "r2scan_rvv10_gap_without_spin_orbit_coupling_eV": 1.91, "spin_orbit_coupling_included": true, "bare_ionisation_energy_eV": 5.99, "bare_electron_affinity_eV": 3.25}, "fit": "2 cells of CuBS₂(110) on 3 of XeF₂(110), with [1-11] along [1-10], in 61.3 Å² and 151 atoms; the film is strained by +1.8% and −5.0% in the plane and +1.0% along its normal", "values": {"valence_offset_eV": 2.18, "conduction_offset_eV": 1.04, "work_of_separation_J_per_m2": 0.21, "shortest_distance_across_A": 2.28, "interface_dipole_eV": 0.31, "alignment": "staggered (type II), with the lower conduction edge in XeF₂ and the higher valence edge in CuBS₂"}, "standard_errors": {}, "definitions": {"valence_offset_eV": "The film's valence edge less the substrate's.", "conduction_offset_eV": "The film's conduction edge less the substrate's.", "work_of_separation_J_per_m2": "The energy to part the interface into two relaxed slabs, with the film still strained.", "shortest_distance_across_A": "The shortest distance between an atom of the substrate and one of the film.", "interface_dipole_eV": "How far joining raises the film's levels against the substrate's, from where a common vacuum level puts them."}, "search": ["the learned potential PET-MAD, with D3's dispersion, relaxed 32 placings, and has a work of separation of 0.33 J/m² for this one", "XeF₂ ends, before relaxing and in one cell of its face, in XeF₂, XeF₂ at 2.9 Å", "CuBS₂ ends, before relaxing and in one cell of its face, in CuBS, S at 0.4 Å, CuBS at 1.9 Å, S at 2.1 Å"], "other_endings": [], "bonding": "shortest distance across 2.28 Å (Cu–F, the film's atom first); contacts within 1.17 times their covalent radii and 0.7 Å of both atoms' shortest: none", "structure": {"cell_A": [[3.708, 4.481, 0.0], [-9.975, 4.481, 0.0], [0.0, 0.0, 53.76]], "symbols": "Xe F F Xe F F Xe F F Xe F F Xe F F Xe F F Xe F F Xe F F Xe F F Xe F F Xe F F Xe F F Xe F F Xe F F Xe F F Xe F F Xe F F Xe F F Xe F F Xe F F Xe F F S Cu B S S Cu B S S Cu B S S Cu B S S Cu B S S Cu B S S Cu B S S Cu B S S Cu B S S Cu B S S Cu B S S Cu B S S Cu B S S Cu B S S Cu B S S Cu B S S Cu B S S Cu B S S Cu B S S Cu B S S Cu B S S Cu B S", "substrate_atoms": 63, "positions_from_the_learned_potential_A": [[-0.86, 4.48, 7.28], [-2.42, 5.78, 7.26], [-4.71, 7.67, 7.24], [-3.57, 6.72, 10.28], [-5.13, 8.02, 10.26], [-2.0, 5.43, 10.27], [-0.85, 4.48, 13.25], [-2.41, 5.77, 13.25], [-4.71, 7.67, 13.25], [-3.56, 6.72, 16.16], [-5.12, 8.01, 16.16], [-2.0, 5.43, 16.16], [-0.85, 4.48, 19.07], [-2.41, 5.77, 19.07], [-4.71, 7.67, 19.07], [-3.57, 6.72, 22.1], [-5.14, 8.02, 22.06], [-2.0, 5.43, 22.17], [-5.39, 4.35, 25.31], [-2.38, 5.78, 25.24], [-4.77, 7.61, 24.95], [-5.42, 4.48, 7.28], [-6.98, 5.78, 7.26], [0.7, 3.19, 7.24], [1.85, 2.24, 10.28], [0.29, 3.54, 10.26], [-6.56, 5.43, 10.27], [-5.41, 4.48, 13.25], [-6.97, 5.77, 13.25], [0.71, 3.19, 13.25], [1.85, 2.24, 16.16], [0.3, 3.53, 16.16], [-6.56, 5.43, 16.16], [-5.41, 4.48, 19.07], [-6.97, 5.77, 19.07], [0.71, 3.19, 19.07], [1.84, 2.25, 22.06], [0.28, 3.55, 22.01], [-6.58, 5.43, 22.21], [3.68, 4.48, 24.95], [-6.98, 5.41, 26.19], [0.75, 3.19, 24.98], [-0.0, 0.0, 7.28], [-1.57, 1.3, 7.26], [-3.86, 3.19, 7.24], [-2.71, 2.24, 10.28], [-4.28, 3.54, 10.26], [-1.15, 0.95, 10.27], [-0.0, 0.0, 13.25], [-1.56, 1.29, 13.25], [-3.86, 3.19, 13.25], [-2.71, 2.24, 16.16], [-4.27, 3.53, 16.16], [-1.15, 0.95, 16.16], [-0.0, 0.0, 19.07], [-1.56, 1.29, 19.07], [-3.86, 3.19, 19.07], [-2.72, 2.25, 21.99], [-4.28, 3.54, 21.96], [-1.14, 0.95, 22.06], [-0.8, 4.5, 25.03], [-1.57, 1.33, 24.99], [-3.82, 3.25, 24.71], [-5.17, 6.76, 46.52], [-3.28, 6.07, 45.65], [-6.56, 6.19, 45.58], [-5.03, 2.65, 45.86], [-6.77, 4.75, 44.41], [-4.98, 7.89, 44.55], [-5.24, 3.63, 44.22], [-3.62, 4.67, 43.98], [-1.79, 6.95, 42.65], [-6.75, 5.81, 42.37], [-3.36, 5.82, 42.45], [-4.85, 6.99, 42.3], [-3.29, 4.73, 40.86], [-5.18, 3.56, 40.72], [-4.94, 8.05, 40.67], [-7.06, 4.69, 40.47], [-5.21, 6.93, 39.1], [-3.32, 5.8, 38.85], [-6.79, 5.81, 38.9], [-5.15, 2.49, 38.72], [-6.71, 4.73, 37.3], [-4.89, 8.04, 37.17], [-5.23, 3.57, 37.12], [-3.64, 4.69, 36.92], [-1.79, 6.93, 35.55], [-6.74, 5.8, 35.3], [-3.37, 5.81, 35.35], [-4.86, 6.97, 35.16], [-3.29, 4.73, 33.75], [-5.18, 3.56, 33.62], [-4.94, 8.05, 33.57], [-7.06, 4.69, 33.37], [-5.2, 6.94, 31.99], [-3.3, 5.81, 31.76], [-6.8, 5.82, 31.8], [-5.14, 2.52, 31.63], [-6.71, 4.76, 30.2], [-1.69, 3.33, 29.81], [-5.2, 3.63, 30.03], [-3.54, 4.66, 29.84], [-5.57, 2.59, 28.46], [-6.81, 5.95, 28.27], [-3.53, 6.21, 28.79], [-4.85, 6.9, 27.86], [-2.04, 2.28, 46.52], [-0.14, 1.59, 45.65], [-3.43, 1.71, 45.58], [1.81, 2.65, 45.86], [0.07, 4.75, 44.41], [-1.85, 3.41, 44.55], [1.6, 3.63, 44.22], [3.23, 4.67, 43.98], [1.34, 2.47, 42.65], [0.1, 5.81, 42.37], [-0.23, 1.33, 42.45], [-1.72, 2.51, 42.3], [-0.16, 0.25, 40.86], [1.67, 3.56, 40.72], [-1.81, 3.57, 40.67], [-0.22, 4.69, 40.47], [-2.07, 2.45, 39.1], [-0.19, 1.32, 38.85], [0.05, 5.81, 38.9], [1.7, 2.49, 38.72], [0.13, 4.73, 37.3], [-1.76, 3.56, 37.17], [1.62, 3.57, 37.12], [3.2, 4.69, 36.92], [1.35, 2.45, 35.55], [0.1, 5.8, 35.3], [-0.24, 1.33, 35.35], [-1.72, 2.49, 35.16], [-0.16, 0.25, 33.75], [1.67, 3.56, 33.62], [-1.81, 3.57, 33.57], [-0.22, 4.69, 33.37], [-2.07, 2.45, 31.98], [-0.17, 1.32, 31.77], [0.04, 5.82, 31.82], [1.71, 2.51, 31.62], [0.11, 4.7, 30.26], [-4.8, 7.87, 29.9], [1.64, 3.61, 30.02], [3.29, 4.67, 29.83], [1.25, 2.61, 28.43], [0.1, 6.05, 28.53], [-0.41, 1.73, 28.75], [-1.75, 2.34, 27.76]], "relaxed_positions_A": [[-0.86, 4.48, 7.28], [-2.42, 5.78, 7.26], [-4.71, 7.67, 7.24], [-3.57, 6.72, 10.28], [-5.13, 8.02, 10.26], [-2.0, 5.43, 10.27], [-0.85, 4.48, 13.25], [-2.41, 5.77, 13.25], [-4.71, 7.67, 13.25], [-3.56, 6.72, 16.16], [-5.12, 8.01, 16.16], [-2.0, 5.43, 16.16], [-0.85, 4.48, 19.07], [-2.41, 5.77, 19.07], [-4.71, 7.67, 19.07], [-3.55, 6.69, 22.05], [-5.1, 7.98, 22.0], [-1.99, 5.41, 22.08], [-5.42, 4.34, 25.31], [-2.36, 5.76, 25.11], [-4.75, 7.62, 24.84], [-5.42, 4.48, 7.28], [-6.98, 5.78, 7.26], [0.7, 3.19, 7.24], [1.85, 2.24, 10.28], [0.29, 3.54, 10.26], [-6.56, 5.43, 10.27], [-5.41, 4.48, 13.25], [-6.97, 5.77, 13.25], [0.71, 3.19, 13.25], [1.85, 2.24, 16.16], [0.3, 3.53, 16.16], [-6.56, 5.43, 16.16], [-5.41, 4.48, 19.07], [-6.97, 5.77, 19.07], [0.71, 3.19, 19.07], [1.86, 2.22, 22.03], [0.31, 3.51, 22.01], [-6.56, 5.42, 22.09], [3.7, 4.45, 24.91], [-6.98, 5.41, 26.15], [0.73, 3.18, 24.93], [-0.0, 0.0, 7.28], [-1.57, 1.3, 7.26], [-3.86, 3.19, 7.24], [-2.71, 2.24, 10.28], [-4.28, 3.54, 10.26], [-1.15, 0.95, 10.27], [0.0, 0.0, 13.25], [-1.56, 1.29, 13.25], [-3.86, 3.19, 13.25], [-2.71, 2.24, 16.16], [-4.27, 3.53, 16.16], [-1.15, 0.95, 16.16], [0.0, 0.0, 19.07], [-1.56, 1.29, 19.07], [-3.86, 3.19, 19.07], [-2.7, 2.24, 21.97], [-4.26, 3.51, 21.91], [-1.14, 0.95, 22.0], [-0.81, 4.48, 24.99], [-1.54, 1.26, 24.91], [-3.86, 3.24, 24.65], [-5.17, 6.77, 46.56], [-3.28, 6.09, 45.69], [-6.56, 6.2, 45.62], [-5.04, 2.66, 45.9], [-6.77, 4.76, 44.45], [-4.98, 7.9, 44.59], [-5.25, 3.64, 44.26], [-3.62, 4.68, 44.02], [-1.79, 6.96, 42.69], [-6.75, 5.82, 42.41], [-3.37, 5.83, 42.49], [-4.85, 7.0, 42.34], [-3.29, 4.74, 40.9], [-5.18, 3.57, 40.76], [-4.94, 8.06, 40.71], [-7.06, 4.7, 40.51], [-5.21, 6.95, 39.14], [-3.32, 5.81, 38.89], [-6.8, 5.82, 38.94], [-5.15, 2.5, 38.76], [-6.71, 4.74, 37.34], [-4.89, 8.05, 37.21], [-5.23, 3.58, 37.16], [-3.64, 4.7, 36.96], [-1.79, 6.95, 35.59], [-6.74, 5.81, 35.34], [-3.37, 5.82, 35.39], [-4.86, 6.98, 35.2], [-3.29, 4.74, 33.79], [-5.18, 3.57, 33.66], [-4.94, 8.06, 33.61], [-7.06, 4.7, 33.41], [-5.21, 6.95, 32.01], [-3.31, 5.82, 31.81], [-6.81, 5.83, 31.84], [-5.15, 2.53, 31.67], [-6.72, 4.77, 30.24], [-1.69, 3.34, 29.79], [-5.19, 3.64, 30.07], [-3.54, 4.68, 29.87], [-5.57, 2.62, 28.49], [-6.81, 6.0, 28.34], [-3.54, 6.25, 28.83], [-4.85, 6.9, 27.83], [-2.04, 2.29, 46.56], [-0.14, 1.6, 45.69], [-3.43, 1.72, 45.62], [1.81, 2.66, 45.9], [0.07, 4.76, 44.45], [-1.85, 3.42, 44.59], [1.6, 3.64, 44.26], [3.22, 4.68, 44.02], [1.34, 2.48, 42.69], [0.1, 5.82, 42.41], [-0.23, 1.35, 42.49], [-1.72, 2.52, 42.34], [-0.16, 0.26, 40.9], [1.66, 3.57, 40.76], [-1.81, 3.58, 40.71], [-0.22, 4.7, 40.51], [-2.07, 2.46, 39.14], [-0.19, 1.33, 38.89], [0.05, 5.82, 38.94], [1.7, 2.5, 38.76], [0.13, 4.74, 37.34], [-1.76, 3.57, 37.21], [1.61, 3.58, 37.16], [3.2, 4.7, 36.96], [1.35, 2.46, 35.59], [0.1, 5.81, 35.34], [-0.24, 1.34, 35.39], [-1.73, 2.5, 35.2], [-0.16, 0.26, 33.79], [1.66, 3.57, 33.66], [-1.81, 3.58, 33.61], [-0.22, 4.7, 33.41], [-2.08, 2.47, 32.0], [-0.18, 1.34, 31.81], [0.02, 5.83, 31.86], [1.7, 2.52, 31.66], [0.1, 4.72, 30.28], [-4.81, 7.86, 29.86], [1.65, 3.62, 30.06], [3.29, 4.68, 29.87], [1.24, 2.63, 28.47], [0.08, 6.06, 28.53], [-0.42, 1.75, 28.8], [-1.75, 2.33, 27.75]], "largest_force_eV_per_A": 0.066}, "notes_on_the_results": {"warnings": ["The joined cell has rearranged, moving an atom of F in XeF₂ by 1.3 Å, and another search could end elsewhere.", "XeF₂ relaxed to a volume 9% under that of the measured structure from which it started."]}, "run_times": ["structure search with the learned potential PET-MAD and D3 (151 atoms): 504 s on 16 vCPUs (AMD EPYC).", "r²SCAN+rVV10 potentials and edges of a bulk crystal in our DFT code, 2 runs (3 to 8 atoms): 5 s each on 16 vCPUs (AMD EPYC).", "HSE06 band edges of a bulk crystal in our DFT code, 2 runs (3 to 8 atoms): 7 to 9 s each on 16 vCPUs (AMD EPYC).", "r²SCAN+rVV10 relaxation of a slab in our DFT code, 3 runs (63 to 151 atoms): 146 to 850 s each on 16 vCPUs (Intel Xeon).", "r²SCAN+rVV10 single point of a slab in our DFT code, 3 runs (63 to 151 atoms): 33 to 177 s each on 16 vCPUs (Intel Xeon)."]}